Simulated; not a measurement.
{"formula": "Ca2Pt5Ge3", "space_group": "Ibam", "property": "optical response and colour of a metal", "method": {"name": "r²SCAN", "program": "dft", "known_error": "In our tests on 21 metals, its reflectance near 633 nm missed the measured one by 4 percentage points in the median, but by 19 to 28 in copper, TiN and AuAl₂, and in an earlier test by 38 in VN."}, "notes": ["The spectrum is that of independent particles, without local fields or spin–orbit coupling. The free electrons' damping isn't calculated, but taken as 0.1 eV. The transitions between bands are smeared by 0.1 eV, and their lifetimes, which would smooth peaks and dips, are left out.", "A reflectance is a flat surface's at normal incidence, and the colour is that of its mirror reflection in daylight. They and ε are means over polarisations. The film is free-standing and has that mean ε, and the sunlight is AM1.5G. The sphere is far smaller than the wavelength, and a value for a range is a mean over photon energy.", "The lowest plasmon is taken as the first energy at which ε₁ rises through zero with an ε₂ under 2, or under 5 if that zero is sharp. The strongest peak of energy loss can lie far higher. Over 8 eV ε₁ often grazes zero, so the plasmon can be many eV wide, and another zero could have counted. Its energy hasn't been tested against measurement."], "structure": {"cell": {"a": 9.781, "b": 13.351, "c": 5.751}, "sites": [["Ca", "8j", 0.231, 0.3619, 0], ["Pt", "4a", 0, 0, 0.25], ["Pt", "8g", 0, 0.2148, 0.25], ["Pt", "8j", 0.1063, 0.6281, 0], ["Ge", "4b", 0.5, 0, 0.25], ["Ge", "8j", 0.1492, 0.1094, 0]], "relaxed_in": "r²SCAN", "starting_structure": "a guess, made by putting other elements into another crystal's structure, and relaxing or resizing it with learned potentials"}, "values": {"unscreened_plasma_energy_of_free_electrons_eV": 2.88, "least_unscreened_plasma_energy_over_polarisations_eV": 2.64, "polarisation_of_plasmon_and_onset": "along a", "lowest_plasmon_eV": 14.91, "interband_onset_eV": null, "reflectance_percent": {"450 nm": 47, "550 nm": 50, "633 nm": 56, "650 nm": 56}, "permittivity_at_633_nm": {"ε1": -4.1, "ε2": 16}, "interband_ε2": {"0.5 eV": 87, "0.75 eV": 57, "1 eV": 33, "1.25 eV": 25, "1.5 eV": 20, "2 eV": 15, "3 eV": 10, "5 eV": 6.6}, "plasmonic_quality_−ε1/ε2_at_633_nm": 0.26, "colour_CIELAB": {"L*": 76, "a*": 3, "b*": 5, "C*": 6}, "sunlight_absorbed_by_an_opaque_piece_percent": 42, "daylight_through_a_10_nm_film_percent": 32, "width_of_hyperbolic_range_eV": 0.0, "absorption_of_a_small_sphere_in_water_um2_per_um3": {"400 to 700 nm": 21, "700 to 1350 nm": 6.1}, "mean_interband_ε2_from_800_to_2500_nm": 41}, "ground_state": {"method": "r²SCAN", "program": "dft", "energy_above_hull_meV_per_atom": 19, "magnetic_order": "none"}, "notes_on_the_results": {"notes": ["The free electrons' plasma energy is 2.88 eV (3.1 along a, 2.6 along b and 2.8 along c). The plasmon is given for light polarised along a, where the crystal conducts best. That polarisation's ε₁ first rises through zero at 3.36 eV, but with an ε₂ of 6.9 that is too damped to count as a plasmon. The lowest zero that is sharp, or has little loss, is the plasmon at 14.91 eV.", "For light polarised along a, the ε₂ of the transitions between bands is already over 1 at 0.3 eV, the lowest energy that is looked at, so no onset is given. A clear window, in which it stays under 1 just above the plasmon, is looked for only where the plasmon lies under 5 eV.", "At 633 nm, depending on the polarisation, it reflects 60% along a, 52% along b and 56% along c, a contrast of 8 points.", "The absorption of a small sphere of it in water has no strong, clear peak between 0.5 and 5 eV, but rises to 59 μm² per μm³ by 5 eV. The sphere's plasmon needs ε₁ near −3.5 and a small ε₂.", "From 2.95 eV to 6.92 eV, ε₁ is negative for one polarisation and positive for another, and that is the widest of several such stretches. But to count as hyperbolic it has to be larger in size than ε₂ in both, and no such range is 0.05 eV wide. Within that stretch it comes nearest at 4.40 eV, where ε is 2.0 + 6.0i along a, −0.07 + 7.5i along b and −1.3 + 7.3i along c."]}, "run_times": {"this_property": ["r²SCAN single point with independent-particle optics (20 atoms, 192 k-points, 96-point k-mesh for the optics, 333 bands, k·p interpolation between the k-points): 83 s on 16 vCPUs (AMD EPYC)."]}}